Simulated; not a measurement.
{"formula": "Lu2SnAt2", "space_group": "R-3m", "property": "refractive index and optical absorption", "method": {"name": "r²SCAN+rVV10 by independent particles, moved to HSE06's gap, without excitons, local fields, phonons or spin–orbit coupling", "program": "dft", "known_error": "In our test on PbTe, whose gap spin–orbit coupling nearly closes, this method falsely made it a solar cell of 28% efficiency."}, "notes": ["Local fields would lower the index and the absorption most for light polarised perpendicular to its layers. In our tests on four layered semiconductors, that index less the one within the layers was 0.2 to 0.6 too high, so a large birefringence may be half the real one, and a small one many times too small or of the wrong sign. If p, d or f levels of At form a band edge, spin–orbit coupling mixes them, which can shrink the spread between polarisations.", "Coordinates of k are in the reciprocal axes of the conventional cell.", "The remaining notes are on the crystal's structure and ground state.", "Nearly all the compounds of At from which the hull is built are copies of like elements' compounds, so a missing competing phase is likelier than usual.", "Spin–orbit coupling, left out unless a result names it, is strong in At. In our r²SCAN tests it raised four astatides' formation energies by 0.2 eV per At atom, lowered KAtF₄'s by as much, and narrowed the astatides' gaps by up to 0.9 eV.", "With spin–orbit coupling a gap in r²SCAN+rVV10 is usually too narrow, so it needn't be nearer the real one than the gap without."], "caution": "Some of these results are doubtful; see the notes after them.", "values": {"refractive_index_at_long_wavelengths": 3.43, "electronic_permittivity": 11.9, "refractive_index_at_589_nm": 2.39, "refractive_index_at_589_nm_by_polarisation": {"across c": 1.81, "along c": 3.54}, "birefringence_at_long_wavelengths": 0.738, "birefringence_at_589_nm": 1.726, "abbe_number": null, "onset_of_direct_absorption_at_1_per_μm_eV": 1.07, "onset_above_band_gap_eV": 0.71, "onset_of_direct_absorption_at_10_per_μm_eV": 1.09, "direct_absorption_at_589_nm_per_μm": 26, "efficiency_of_an_ideal_solar_cell_0.5_μm_thick_by_direct_absorption_percent": 4.7}, "structure": {"cell": {"a": 4.329, "c": 32.14}, "sites": [["Lu", "6c", 0, 0, 0.3832], ["Sn", "3a", 0, 0, 0], ["At", "6c", 0, 0, 0.2208]], "relaxed_in": "r²SCAN+rVV10", "starting_structure": "a guess, made by putting other elements into a structure that a learned potential had relaxed, and scaling its cell"}, "ground_state": {"method": "r²SCAN+rVV10", "program": "dft", "energy_above_hull_meV_per_atom": 16, "magnetic_order": "none"}, "notes_on_the_results": {"notes": ["Spin–orbit coupling takes much of HSE06's gap, so this spectrum, which lacks it, may be far from the real one.", "Every transition is moved up by 0.23 eV, which makes the least direct gap 1.07 eV, as in HSE06. The band gap in HSE06 is 0.36 eV, and without phonons nothing is absorbed between the two.", "The transition across r²SCAN+rVV10's least direct gap, at the zone-boundary point k = (0.5, 0, 0.5), is allowed: its Kane energy 2|p|²/m is 1.90 eV, as a mean over polarisations (2.8 across c and 0.00 along c).", "Some polarisation reaches 1 per μm at 1.07 eV, and at 1.73 eV all of them do, a spread of 0.66 eV. By axis, it is first reached at 1.07 eV across c and 1.73 eV along c.", "Up to 8 eV, the mean ε₂, smoothed by 0.1 eV, has peaks of 13 at 1.2 eV, 9.4 at 1.8 eV, 9.0 at 4.5 eV and 9.8 at 5.6 eV.", "Light of 589 nm lies above the direct gap, so the index there is the real part of a complex one, which we haven't tested and which can change fast with the wavelength. The mean index doesn't rise from 656 nm to 486, where it is 2.79 and 2.61, so it has no Abbe number.", "The mean indices, the absorption, its onsets and the efficiency are from n and k averaged over the three principal polarisations, whose permittivities are the eigenvalues of the complex tensor. The electronic permittivity is the mean of those eigenvalues in the static limit, and so needn't be the mean index squared. At 589 nm the three polarisations have indices of 1.81, 1.81 and 3.54, and coefficients 4πk/λ of 34, 34 and 12 per μm. Where the polarisations differ much, a real film or powder can be far from their mean, depending on its grains' size and orientation.", "Sunlight (AM1.5G) offers 67.5 mA/cm² above the band gap of 0.36 eV, of which a film 500 nm thick on a mirror, with no reflection at its front, absorbs 44.9 by direct transitions. With only the radiative loss of a perfect absorber with that gap, a film's efficiency would be 4.7%. With so indirect a gap a real film also absorbs with a phonon's help, as silicon does, and could be far more efficient.", "Spin–orbit coupling, which is left out, leaves little or no band gap, and may move the onsets too. A solar cell's efficiency could be far from this one.", "The onsets share the error of HSE06's gap. In our tests on 27 semiconductors to which it gave under 1 eV, HSE06 missed the measured gap by 0.2 eV on average.", "The remaining notes are on the crystal's structure and ground state.", "In r²SCAN+rVV10, a gap as narrow as this crystal's is often half the real one, or less.", "Spin–orbit coupling takes the ground state's density of states at the Fermi level from 0.00 to 0.08 per eV per atom."]}, "run_times": {"this_property": ["HSE06 single point with band energies (5 atoms, 100 k-points, bands at 2 k-points): 54 s on 16 vCPUs (Intel Xeon).", "r²SCAN+rVV10 single point with independent-particle optics, 2 runs (5 atoms, 242 k-points): 35 s (1 k-point for the optics, 20 empty bands) and 7.8 min (41 empty bands, k·p interpolation between the k-points) on 4 vCPUs (Intel Xeon).", "Together these used 48 vCPU-minutes."]}}